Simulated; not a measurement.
{"series": "dissociative adsorption, as the face changes (reaction: SiH₄(g) → SiH₃* + H*; crystal: AlAs; cover of the other sites: none)", "what_changes": "the face", "about": "These values are gathered from the members' own records, and the series may have further members that aren't given here. A pair of members is compared in the methods that have both. The methods disagree on it if two put it in opposite orders, each by more than any stated margin, and it's otherwise too close to tell if one is within that margin. Signs are counted likewise. A percentage is null where the mean size is within the margin. Agreement between methods doesn't show that they're right.", "quantities": [{"quantity": "the barrier from the lowest earlier minimum on the surface to the saddle, in eV", "methods_and_checks": ["Plane-wave PAW DFT on slabs in VASP 6.6.1, with no zero-point terms. A learned potential proposed the structures, r²SCAN+rVV10 converged them, and any other method is a single point on those. This sort of step missed our check against measurements. Against 3 measured activation energies of hydrides' and HCl's sticking on Si(001) and Ge(001), with zero-point terms added and the lowest of our mechanisms for each, r²SCAN+rVV10 was off by 0.33 eV on average (98% of their mean size), and too low in each. On the same structures the error was 0.26 eV (77%) in HSE06-D3(BJ), 0.21 eV (62%) in rev-vdW-DF2, 0.19 eV (57%) in RPBE. An apparent activation energy of sticking is only a rough measure of the saddle's energy from the gas. These checks, and any counts of repeated searches, are from calculations in our DFT code, another code. On our DFT code's structures for 81 cases, VASP's barriers and energies differed from that code's by a mean 0.016 eV in r²SCAN+rVV10 (1.4% of their mean size), by 0.009 eV or less in HSE06-D3(BJ) and RPBE (under 1%), and by 0.031 eV in rev-vdW-DF2 (3%). In the 38 quickest of 64 cases that were repeated whole, r²SCAN+rVV10's values differed by a median 0.013 eV (1%). But three of those searches ended with another path or site, and had values up to fourfold, or 1.5 eV, apart. RPBE has no dispersion term, so can put a state that dispersion binds, as it does a large adsorbed molecule, far too high. The methods' agreement is therefore also counted without it."], "members": [{"member": "(001)-c(4×4)β, at the two atoms of one dimer (bare As and bare As)", "note": "Its own record lists a doubt. ", "r²SCAN+rVV10": 1.58, "HSE06-D3(BJ)": 1.56, "rev-vdW-DF2": 1.54, "RPBE": 1.62}, {"member": "(110), at two bonded surface atoms (bare Al and bare As)", "r²SCAN+rVV10": 0.76, "HSE06-D3(BJ)": 0.76, "rev-vdW-DF2": 0.79, "RPBE": 0.87}], "agreement": {"margin": 0.03, "all methods but RPBE": {"on_each_member's_sign": {"agree": 2, "disagree": 0}, "on_each_pair's_order": {"agree": 1, "disagree": 0}}, "all methods": {"on_each_member's_sign": {"agree": 2, "disagree": 0}, "on_each_pair's_order": {"agree": 1, "disagree": 0}}, "HSE06-D3(BJ) against r²SCAN+rVV10": {"on_each_member's_sign": {"agree": 2, "disagree": 0}, "on_each_pair's_order": {"agree": 1, "disagree": 0}, "mean_difference": -0.01, "mean_absolute_difference_as_percent_of_the_mean_size": 0.9, "mean_absolute_difference_in_changes_between_members_as_percent_of_their_mean_size": 2.4}, "rev-vdW-DF2 against r²SCAN+rVV10": {"on_each_member's_sign": {"agree": 2, "disagree": 0}, "on_each_pair's_order": {"agree": 1, "disagree": 0}, "mean_difference": -0.005, "mean_absolute_difference_as_percent_of_the_mean_size": 3.0, "mean_absolute_difference_in_changes_between_members_as_percent_of_their_mean_size": 8.5}, "RPBE against r²SCAN+rVV10": {"on_each_member's_sign": {"agree": 2, "disagree": 0}, "on_each_pair's_order": {"agree": 1, "disagree": 0}, "mean_difference": 0.075, "mean_absolute_difference_as_percent_of_the_mean_size": 6.4, "mean_absolute_difference_in_changes_between_members_as_percent_of_their_mean_size": 8.5}}}, {"quantity": "the largest rise on the whole way from the reactants to the products, any desorption included, in eV", "methods_and_checks": ["Plane-wave PAW DFT on slabs in VASP 6.6.1, with no zero-point terms. A learned potential proposed the structures, r²SCAN+rVV10 converged them, and any other method is a single point on those. This sort of step missed our check against measurements. Against 3 measured activation energies of hydrides' and HCl's sticking on Si(001) and Ge(001), with zero-point terms added and the lowest of our mechanisms for each, r²SCAN+rVV10 was off by 0.33 eV on average (98% of their mean size), and too low in each. On the same structures the error was 0.26 eV (77%) in HSE06-D3(BJ), 0.21 eV (62%) in rev-vdW-DF2, 0.19 eV (57%) in RPBE. An apparent activation energy of sticking is only a rough measure of the saddle's energy from the gas. These checks, and any counts of repeated searches, are from calculations in our DFT code, another code. On our DFT code's structures for 81 cases, VASP's barriers and energies differed from that code's by a mean 0.016 eV in r²SCAN+rVV10 (1.4% of their mean size), by 0.009 eV or less in HSE06-D3(BJ) and RPBE (under 1%), and by 0.031 eV in rev-vdW-DF2 (3%). In the 38 quickest of 64 cases that were repeated whole, r²SCAN+rVV10's values differed by a median 0.013 eV (1%). But three of those searches ended with another path or site, and had values up to fourfold, or 1.5 eV, apart. RPBE has no dispersion term, so can put a state that dispersion binds, as it does a large adsorbed molecule, far too high. The methods' agreement is therefore also counted without it."], "members": [{"member": "(001)-c(4×4)β, at the two atoms of one dimer (bare As and bare As)", "note": "Its own record lists a doubt. ", "r²SCAN+rVV10": 1.58, "HSE06-D3(BJ)": 1.56, "rev-vdW-DF2": 1.54, "RPBE": 1.78}, {"member": "(110), at two bonded surface atoms (bare Al and bare As)", "r²SCAN+rVV10": 0.76, "HSE06-D3(BJ)": 0.76, "rev-vdW-DF2": 0.79, "RPBE": 0.91}], "agreement": {"margin": 0.03, "all methods but RPBE": {"on_each_member's_sign": {"agree": 2, "disagree": 0}, "on_each_pair's_order": {"agree": 1, "disagree": 0}}, "all methods": {"on_each_member's_sign": {"agree": 2, "disagree": 0}, "on_each_pair's_order": {"agree": 1, "disagree": 0}}, "HSE06-D3(BJ) against r²SCAN+rVV10": {"on_each_member's_sign": {"agree": 2, "disagree": 0}, "on_each_pair's_order": {"agree": 1, "disagree": 0}, "mean_difference": -0.01, "mean_absolute_difference_as_percent_of_the_mean_size": 0.9, "mean_absolute_difference_in_changes_between_members_as_percent_of_their_mean_size": 2.4}, "rev-vdW-DF2 against r²SCAN+rVV10": {"on_each_member's_sign": {"agree": 2, "disagree": 0}, "on_each_pair's_order": {"agree": 1, "disagree": 0}, "mean_difference": -0.005, "mean_absolute_difference_as_percent_of_the_mean_size": 3.0, "mean_absolute_difference_in_changes_between_members_as_percent_of_their_mean_size": 8.5}, "RPBE against r²SCAN+rVV10": {"on_each_member's_sign": {"agree": 2, "disagree": 0}, "on_each_pair's_order": {"agree": 1, "disagree": 0}, "mean_difference": 0.175, "mean_absolute_difference_as_percent_of_the_mean_size": 15.0, "mean_absolute_difference_in_changes_between_members_as_percent_of_their_mean_size": 6.1}}}, {"quantity": "the saddle's energy from the gas, in eV", "methods_and_checks": ["Plane-wave PAW DFT on slabs in VASP 6.6.1, with no zero-point terms. A learned potential proposed the structures, r²SCAN+rVV10 converged them, and any other method is a single point on those. This sort of step missed our check against measurements. Against 3 measured activation energies of hydrides' and HCl's sticking on Si(001) and Ge(001), with zero-point terms added and the lowest of our mechanisms for each, r²SCAN+rVV10 was off by 0.33 eV on average (98% of their mean size), and too low in each. On the same structures the error was 0.26 eV (77%) in HSE06-D3(BJ), 0.21 eV (62%) in rev-vdW-DF2, 0.19 eV (57%) in RPBE. An apparent activation energy of sticking is only a rough measure of the saddle's energy from the gas. These checks, and any counts of repeated searches, are from calculations in our DFT code, another code. On our DFT code's structures for 81 cases, VASP's barriers and energies differed from that code's by a mean 0.016 eV in r²SCAN+rVV10 (1.4% of their mean size), by 0.009 eV or less in HSE06-D3(BJ) and RPBE (under 1%), and by 0.031 eV in rev-vdW-DF2 (3%). In the 38 quickest of 64 cases that were repeated whole, r²SCAN+rVV10's values differed by a median 0.013 eV (1%). But three of those searches ended with another path or site, and had values up to fourfold, or 1.5 eV, apart. RPBE has no dispersion term, so can put a state that dispersion binds, as it does a large adsorbed molecule, far too high. The methods' agreement is therefore also counted without it."], "members": [{"member": "(001)-c(4×4)β, at the two atoms of one dimer (bare As and bare As)", "note": "Its own record lists a doubt. ", "r²SCAN+rVV10": 1.36, "HSE06-D3(BJ)": 1.23, "rev-vdW-DF2": 1.34, "RPBE": 1.78}, {"member": "(110), at two bonded surface atoms (bare Al and bare As)", "r²SCAN+rVV10": 0.31, "HSE06-D3(BJ)": 0.21, "rev-vdW-DF2": 0.39, "RPBE": 0.91}], "agreement": {"margin": 0.03, "all methods but RPBE": {"on_each_member's_sign": {"agree": 2, "disagree": 0}, "on_each_pair's_order": {"agree": 1, "disagree": 0}}, "all methods": {"on_each_member's_sign": {"agree": 2, "disagree": 0}, "on_each_pair's_order": {"agree": 1, "disagree": 0}}, "HSE06-D3(BJ) against r²SCAN+rVV10": {"on_each_member's_sign": {"agree": 2, "disagree": 0}, "on_each_pair's_order": {"agree": 1, "disagree": 0}, "mean_difference": -0.115, "mean_absolute_difference_as_percent_of_the_mean_size": 13.8, "mean_absolute_difference_in_changes_between_members_as_percent_of_their_mean_size": 2.9}, "rev-vdW-DF2 against r²SCAN+rVV10": {"on_each_member's_sign": {"agree": 2, "disagree": 0}, "on_each_pair's_order": {"agree": 1, "disagree": 0}, "mean_difference": 0.03, "mean_absolute_difference_as_percent_of_the_mean_size": 6.0, "mean_absolute_difference_in_changes_between_members_as_percent_of_their_mean_size": 9.5}, "RPBE against r²SCAN+rVV10": {"on_each_member's_sign": {"agree": 2, "disagree": 0}, "on_each_pair's_order": {"agree": 1, "disagree": 0}, "mean_difference": 0.51, "mean_absolute_difference_as_percent_of_the_mean_size": 61.1, "mean_absolute_difference_in_changes_between_members_as_percent_of_their_mean_size": 17.1}}}, {"quantity": "the adsorption energy, in eV", "methods_and_checks": ["Plane-wave PAW DFT on slabs in VASP 6.6.1, with no zero-point terms. A learned potential proposed the structures, r²SCAN+rVV10 converged them, and any other method is a single point on those. This sort of step missed our check against measurements. Against 3 measured activation energies of hydrides' and HCl's sticking on Si(001) and Ge(001), with zero-point terms added and the lowest of our mechanisms for each, r²SCAN+rVV10 was off by 0.33 eV on average (98% of their mean size), and too low in each. On the same structures the error was 0.26 eV (77%) in HSE06-D3(BJ), 0.21 eV (62%) in rev-vdW-DF2, 0.19 eV (57%) in RPBE. An apparent activation energy of sticking is only a rough measure of the saddle's energy from the gas. These checks, and any counts of repeated searches, are from calculations in our DFT code, another code. On our DFT code's structures for 81 cases, VASP's barriers and energies differed from that code's by a mean 0.016 eV in r²SCAN+rVV10 (1.4% of their mean size), by 0.009 eV or less in HSE06-D3(BJ) and RPBE (under 1%), and by 0.031 eV in rev-vdW-DF2 (3%). In the 38 quickest of 64 cases that were repeated whole, r²SCAN+rVV10's values differed by a median 0.013 eV (1%). But three of those searches ended with another path or site, and had values up to fourfold, or 1.5 eV, apart. RPBE has no dispersion term, so can put a state that dispersion binds, as it does a large adsorbed molecule, far too high. The methods' agreement is therefore also counted without it."], "members": [{"member": "(001)-c(4×4)β, at the two atoms of one dimer (bare As and bare As)", "note": "Its own record lists a doubt. ", "r²SCAN+rVV10": -0.22, "HSE06-D3(BJ)": -0.33, "rev-vdW-DF2": -0.2, "RPBE": 0.16}, {"member": "(110), at two bonded surface atoms (bare Al and bare As)", "r²SCAN+rVV10": -0.45, "HSE06-D3(BJ)": -0.55, "rev-vdW-DF2": -0.4, "RPBE": 0.03}], "agreement": {"margin": 0.03, "all methods but RPBE": {"on_each_member's_sign": {"agree": 2, "disagree": 0}, "on_each_pair's_order": {"agree": 1, "disagree": 0}}, "all methods": {"on_each_member's_sign": {"agree": 0, "disagree": 1, "too_close_to_tell": 1}, "on_each_pair's_order": {"agree": 1, "disagree": 0}}, "HSE06-D3(BJ) against r²SCAN+rVV10": {"on_each_member's_sign": {"agree": 2, "disagree": 0}, "on_each_pair's_order": {"agree": 1, "disagree": 0}, "mean_difference": -0.105, "mean_absolute_difference_as_percent_of_the_mean_size": 31.3, "mean_absolute_difference_in_changes_between_members_as_percent_of_their_mean_size": 4.3}, "rev-vdW-DF2 against r²SCAN+rVV10": {"on_each_member's_sign": {"agree": 2, "disagree": 0}, "on_each_pair's_order": {"agree": 1, "disagree": 0}, "mean_difference": 0.035, "mean_absolute_difference_as_percent_of_the_mean_size": 10.4, "mean_absolute_difference_in_changes_between_members_as_percent_of_their_mean_size": 13.0}, "RPBE against r²SCAN+rVV10": {"on_each_member's_sign": {"agree": 0, "disagree": 1, "too_close_to_tell": 1}, "on_each_pair's_order": {"agree": 1, "disagree": 0}, "mean_difference": 0.43, "mean_absolute_difference_as_percent_of_the_mean_size": 128.4, "mean_absolute_difference_in_changes_between_members_as_percent_of_their_mean_size": 43.5}}}, {"quantity": "the reaction energy, in eV", "methods_and_checks": ["Plane-wave PAW DFT on slabs in VASP 6.6.1, with no zero-point terms. A learned potential proposed the structures, r²SCAN+rVV10 converged them, and any other method is a single point on those. This sort of step missed our check against measurements. Against 3 measured activation energies of hydrides' and HCl's sticking on Si(001) and Ge(001), with zero-point terms added and the lowest of our mechanisms for each, r²SCAN+rVV10 was off by 0.33 eV on average (98% of their mean size), and too low in each. On the same structures the error was 0.26 eV (77%) in HSE06-D3(BJ), 0.21 eV (62%) in rev-vdW-DF2, 0.19 eV (57%) in RPBE. An apparent activation energy of sticking is only a rough measure of the saddle's energy from the gas. These checks, and any counts of repeated searches, are from calculations in our DFT code, another code. On our DFT code's structures for 81 cases, VASP's barriers and energies differed from that code's by a mean 0.016 eV in r²SCAN+rVV10 (1.4% of their mean size), by 0.009 eV or less in HSE06-D3(BJ) and RPBE (under 1%), and by 0.031 eV in rev-vdW-DF2 (3%). In the 38 quickest of 64 cases that were repeated whole, r²SCAN+rVV10's values differed by a median 0.013 eV (1%). But three of those searches ended with another path or site, and had values up to fourfold, or 1.5 eV, apart. RPBE has no dispersion term, so can put a state that dispersion binds, as it does a large adsorbed molecule, far too high. The methods' agreement is therefore also counted without it."], "members": [{"member": "(001)-c(4×4)β, at the two atoms of one dimer (bare As and bare As)", "note": "Its own record lists a doubt. ", "r²SCAN+rVV10": -0.38, "HSE06-D3(BJ)": -0.6, "rev-vdW-DF2": -0.27, "RPBE": 0.25}, {"member": "(110), at two bonded surface atoms (bare Al and bare As)", "r²SCAN+rVV10": -0.75, "HSE06-D3(BJ)": -0.92, "rev-vdW-DF2": -0.68, "RPBE": -0.11}], "agreement": {"margin": 0.03, "all methods but RPBE": {"on_each_member's_sign": {"agree": 2, "disagree": 0}, "on_each_pair's_order": {"agree": 1, "disagree": 0}}, "all methods": {"on_each_member's_sign": {"agree": 1, "disagree": 1}, "on_each_pair's_order": {"agree": 1, "disagree": 0}}, "HSE06-D3(BJ) against r²SCAN+rVV10": {"on_each_member's_sign": {"agree": 2, "disagree": 0}, "on_each_pair's_order": {"agree": 1, "disagree": 0}, "mean_difference": -0.195, "mean_absolute_difference_as_percent_of_the_mean_size": 34.5, "mean_absolute_difference_in_changes_between_members_as_percent_of_their_mean_size": 13.5}, "rev-vdW-DF2 against r²SCAN+rVV10": {"on_each_member's_sign": {"agree": 2, "disagree": 0}, "on_each_pair's_order": {"agree": 1, "disagree": 0}, "mean_difference": 0.09, "mean_absolute_difference_as_percent_of_the_mean_size": 15.9, "mean_absolute_difference_in_changes_between_members_as_percent_of_their_mean_size": 10.8}, "RPBE against r²SCAN+rVV10": {"on_each_member's_sign": {"agree": 1, "disagree": 1}, "on_each_pair's_order": {"agree": 1, "disagree": 0}, "mean_difference": 0.635, "mean_absolute_difference_as_percent_of_the_mean_size": 112.4, "mean_absolute_difference_in_changes_between_members_as_percent_of_their_mean_size": 2.7}}}]}